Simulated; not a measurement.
{"conductor": "Nb (bcc)", "boundary": "Σ31 (7-32)[11-2] symmetric tilt boundary", "disorientation_deg": 52.2, "series": ["The resistance of grain boundaries in Nb (bcc): symmetric tilt about [11-2]", "The resistance of the Σ31 (7-32)[11-2] symmetric tilt boundary in cubic conductors"], "method": "Landauer transmission at zero bias between two semi-infinite perfect crystals, from plane-wave PAW DFT in our DFT code, in r²SCAN, PBEsol and LAK (the meta-GGA of Lebeda, Aschebrock and Kümmel), all on one structure. The junction's potential comes from a slab of 116 atoms, with about 15 Å or more of each crystal, k-points that span 38 Å or more, a Gaussian smearing of 0.1 eV and no search for lower electronic states. Each crystal's potential comes from a bulk run of its own. The plane waves fade out smoothly around 330 eV in r²SCAN, 300 eV in PBEsol and 570 eV in LAK. The conductance per area, G, is averaged over the electrons' energies at 300 K, with the atoms at rest, and is summed over 277 inequivalent k-points in r²SCAN, which the program refined. With G₁ and G₂ the perfect crystals' ballistic conductances, the specific resistance is 1/G − (1/G₁ + 1/G₂)/2, a formula that takes the arriving electrons' directions to be randomised. 1 fΩ m² is 10⁻¹⁵ Ω m². In r²SCAN, PBEsol and LAK we left out the program's second self-consistent run, at 300 K and on refined k-points.", "structure_found_by": "The clean boundary is flat, ordered and at 0 K. 1,394 trials on interatomic potentials, ranked by the learned potential PET-MAD, proposed its forms. r²SCAN relaxed the best in a periodic bicrystal, whose boundaries are about 12 Å apart, and this is the lowest that ended soundly, or the simplest that ties with it. It was then set between two perfect crystals at r²SCAN's lattice, which were held at the offset of that bicrystal's grains, and r²SCAN relaxed the 19 Å between them again, in a slab with about 7 Å or more of each.", "tests": "On 15 ordered grain boundaries in 11 conductors, 25 Å of each crystal in the slab changed the resistance by at most 0.5%. Relaxing a region about 10 Å thicker around each of those boundaries changed its resistance by at most 2%. As a second code, SIESTA with TBtrans repeated 200 of our smaller ordered boundaries in PBEsol, on the same structures and by the same formula. Of those, 95 had a guest, and 183 were drawn at random. It gave no result on 2 more. Our DFT code's whole resistance differed from SIESTA's by a median 1.3%, and by at most 20%.", "lab_check": "This method missed its lab check. As a share of what measured polycrystals show for each boundary crossed, which is itself uncertain by up to twofold, the median resistance of clean coincidence boundaries was about 90% in Al, 20% in Cu and 20% in Ni. Against less certain measurements it was about 50% in Au and 80% in Mo. Aluminium's coherent twin resisted 9 times as much as in its one measurement, in each of two programs. Earlier studies by this method missed too, as real boundaries in bulk metals resisted more than the calculated ones.", "results": {"r²SCAN": {"specific_resistance_fOhm_m2": 0.53, "conductance_per_fOhm_m2": 0.9463, "perfect_crystal's_ballistic_conductance_per_fOhm_m2": 1.9, "percent_of_channels_reflected": 50.2, "program's_estimate_of_the_k_sum's_error_in_the_conductance_percent": 0.7}, "PBEsol": {"specific_resistance_fOhm_m2": 0.513, "conductance_per_fOhm_m2": 0.9665, "perfect_crystal's_ballistic_conductance_per_fOhm_m2": 1.92, "percent_of_channels_reflected": 49.6, "program's_estimate_of_the_k_sum's_error_in_the_conductance_percent": 0.7}, "LAK": {"specific_resistance_fOhm_m2": 0.552, "conductance_per_fOhm_m2": 0.9208, "perfect_crystal's_ballistic_conductance_per_fOhm_m2": 1.87, "percent_of_channels_reflected": 50.9, "program's_estimate_of_the_k_sum's_error_in_the_conductance_percent": 0.7}}, "range_across_methods_as_percent_of_their_mean": 7.4, "resistivity_that_one_such_boundary_across_a_line_every_10_nm_would_add_uOhm_cm": {"r²SCAN": 5.3, "PBEsol": 5.13, "LAK": 5.52}, "copper_calculated_likewise": {"boundary": "Σ5 (210)[001] symmetric tilt boundary", "specific_resistance_fOhm_m2": {"r²SCAN": 0.142, "PBEsol": 0.14, "LAK": 0.146}, "this_boundary's_over_that": {"r²SCAN": 3.7, "PBEsol": 3.7, "LAK": 3.8}}, "the_boundary": {"about": "In r²SCAN, for the clean boundary in the periodic bicrystal. A bond joins atoms within 3.99 Å. An atom is disturbed if its neighbours lie, as a root mean square, over a tenth of the shortest bond from their places in either grain.", "lattice_constants_A": [3.303, 3.303, 3.303], "energy_J_m2": 1.042, "excess_volume_A3_per_A2": 0.17, "repeat's_area_A2": 43.0, "the_boundary's_plane_is": "a glide plane", "disturbed_atoms_per_nm2": 32.6, "net_bonds_missing_per_nm2": 4.7, "shortest_distances_A": {"bicrystal": {"Nb–Nb": 2.51}, "bulk": {"Nb–Nb": 2.86}}}, "its_electrons": {"method": "r²SCAN", "percent_reflected_at_0.15_eV_below_the_Fermi_level_at_it_and_0.15_eV_above": [52, 50, 51], "least_and_most_Bader_charge_e": {"between_the_crystals": {"Nb": [-0.14, 0.15]}, "in_the_lower_crystal": {"Nb": 0.0}}}, "structure": {"repeat_in_the_plane_A": [[8.0917, 0.0, 0.0], [1.3486, 5.3095, 0.0]], "lower_crystal": {"fills_the_heights_below_A": 3.023, "vectors_A": [[1.3486, 5.3095, 0.0], [-8.0917, 0.0, 0.0], [2.6972, 0.8564, 0.4195]], "atoms_A": [["Nb", 5.057, 3.982, 6.17]]}, "atoms_between_A": [["Nb", 3.712, 3.298, 3.233], ["Nb", 6.397, 4.16, 3.649], ["Nb", 9.089, 5.009, 4.081], ["Nb", 2.35, 0.563, 4.51], ["Nb", 5.044, 1.433, 4.895], ["Nb", 7.74, 2.276, 5.319], ["Nb", 2.363, 3.121, 5.788], ["Nb", 5.044, 3.995, 6.155], ["Nb", 7.731, 4.857, 6.546], ["Nb", 1.015, 0.38, 7.046], ["Nb", 3.689, 1.248, 7.452], ["Nb", 6.377, 2.137, 7.802], ["Nb", 1.06, 2.958, 8.282], ["Nb", 3.725, 3.844, 8.794], ["Nb", 6.368, 4.74, 9.039], ["Nb", 7.813, 0.18, 9.427], ["Nb", 2.391, 1.094, 10.129], ["Nb", 5.044, 1.97, 10.316], ["Nb", 7.832, 2.716, 10.522], ["Nb", 2.289, 3.684, 11.57], ["Nb", 4.968, 4.468, 11.655], ["Nb", 6.463, 0.033, 11.741], ["Nb", 7.137, 2.687, 12.937], ["Nb", 4.294, 1.814, 13.024], ["Nb", 1.615, 1.029, 13.109], ["Nb", 7.157, 0.062, 14.156], ["Nb", 5.718, 4.624, 14.363], ["Nb", 3.066, 3.749, 14.549], ["Nb", 8.487, 2.835, 15.251], ["Nb", 5.694, 2.085, 15.64], ["Nb", 3.05, 1.189, 15.885], ["Nb", 0.386, 0.304, 16.397], ["Nb", 7.051, 4.792, 16.877], ["Nb", 4.363, 3.903, 17.227], ["Nb", 1.69, 3.034, 17.633], ["Nb", 7.057, 2.202, 18.133], ["Nb", 4.369, 1.34, 18.524], ["Nb", 1.689, 0.466, 18.891], ["Nb", 8.414, 4.93, 19.36], ["Nb", 5.718, 4.088, 19.784], ["Nb", 3.024, 3.218, 20.169], ["Nb", 8.414, 2.355, 20.597], ["Nb", 5.723, 1.505, 21.03], ["Nb", 3.037, 0.643, 21.446]], "upper_crystal": {"fills_the_heights_above_A": 21.655, "vectors_A": [[-1.3486, -5.3095, 0.0], [8.0917, 0.0, 0.0], [-2.6972, -0.8564, 0.4195]], "atoms_A": [["Nb", 4.383, 1.327, 18.509]]}}, "run_times": ["r²SCAN relaxation between two leads, in our DFT code (78 atoms): 317 s on 32 vCPUs (Intel Xeon).", "r²SCAN transmission in our DFT code (116 atoms): 1,476 s on 32 vCPUs (Intel Xeon).", "PBEsol transmission in our DFT code (116 atoms): 719 s on 32 vCPUs (AMD EPYC).", "LAK transmission in our DFT code (116 atoms): 2,736 s on 32 vCPUs (Intel Xeon)."]}